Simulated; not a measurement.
{"material": "amorphous La₀.₆Mg₀.₄O₁.₃ on GaN", "family": "amorphous insulators on GaN and silicon carbide", "design": {"channel": "GaN", "host": "La", "guest": "Mg", "share": 0.4, "nitrogen": 0}, "what": "one periodic stack of amorphous La₀.₆Mg₀.₄O₁.₃ and GaN(0001), with two interfaces", "formula": "Ga120La28Mg19H18N120O70", "method": "Quenched from the melt with the learned potential PET-MAD, and partly relaxed in r²SCAN with the channel's inner planes held. The barriers use this stack's line-up, HSE06 edges for the channel, and dielectric-dependent PBE0 edges for the vibrating glass. The channel is two mirrored halves, whose backs are capped with hydrogen and face each other across a gap.", "check_against_measurements": {"summary": "Barriers for holes were compared with 18 photoemission values from three groups, mostly of simple oxides on GaN. A change of insulator within one group's values was 0.63 eV off, against 1.03 eV for predicting no change, but among the metal oxides alone it was hardly better than predicting no change. Barriers for electrons failed the same check (1.6 eV off, no better than no change), and oxynitrides, the interface's own dipole and the other properties are unchecked.", "properties": {"barrier for holes": {"bar": "missed, with an error in a change of 0.63 eV, where 0.5 was allowed and predicting no change gives 1.03", "least_change_taken_as_resolved": "0.65 eV"}}, "failed": {"barrier for electrons": "an error in a change of 1.63 eV, against a bar of 0.50 and 1.60 for predicting no change"}}, "known_limit": "Against 12 measured cases on GaN and SiC, ten of this method's conduction edges were within about 0.8 eV, as often high as low. MgO's was about 3 eV too low, and that of an oxide of Al and Ti 1.5 eV too high. So a change in the barrier for electrons between insulators was no better than predicting none.", "caveats": ["By our own rule, a cell is partly crystallised if its cations' strongest Bragg peak is over half a perfect crystal's. Glassy ones have 0.15 to 0.4 of it, and some lie between.", "The hybrid's gaps of these glasses can miss those of real films by about 2 eV either way. Silica's is 9.9 eV against a measured 8.9 (Afanas'ev and Stesmans, 2000), and MgO's barriers on GaN are 2.3 eV for holes and 0.1 for electrons, against a measured 1.2 and 2.8 (Supardan and colleagues, 2019)."], "against_photoemission": "This very pair wasn't compared. In the check's La₂O₃ on GaN, the barrier for holes is 0.97 eV below one group's measured value. This design may miss by another amount.", "quench_ps": 13.8, "partly_crystallised": false, "strongest_bragg_peak_of_the_cations": 0.287, "barriers_ev": {"electrons": 1.897, "holes": 0.267}, "r2scan_gap_at_one_k_point_ev": 2.102, "largest_force_left_ev_angstrom": 0.336, "structure_from_learned_potential": {"lattice_angstrom": [[9.567, 5.524, 0.0], [-9.567, 5.524, 0.0], [0.0, 0.0, 48.372]], "sites_fractional": [["Ga", 0.9975, 0.4971, 0.5807], ["Ga", 0.1649, 0.8326, 0.579], ["Ga", 0.0074, 0.0115, 0.583], ["Ga", 0.1686, 0.342, 0.5784], ["Ga", 0.3328, 0.6689, 0.5679], ["Ga", 0.334, 0.1648, 0.5801], ["Ga", 0.5013, 0.4999, 0.582], ["Ga", 0.6577, 0.826, 0.5833], ["Ga", 0.4963, 0.9983, 0.581], ["Ga", 0.6678, 0.3356, 0.573], ["Ga", 0.8373, 0.6801, 0.5814], ["Ga", 0.8329, 0.1648, 0.581], ["N", 0.1613, 0.6626, 0.5652], ["N", 0.3329, 0.9985, 0.5663], ["N", 0.1719, 0.1752, 0.5668], ["N", 0.3398, 0.5038, 0.5652], ["N", 0.5019, 0.8369, 0.5656], ["N", 0.5, 0.3348, 0.5666], ["N", 0.6653, 0.6662, 0.5679], ["N", 0.8289, 0.9946, 0.5691], ["N", 0.6652, 0.1658, 0.5672], ["N", 0.8341, 0.5072, 0.5675], ["N", 0.0027, 0.8419, 0.5669], ["N", 0.9964, 0.3319, 0.5662], ["Ga", 0.1628, 0.6663, 0.5247], ["Ga", 0.3334, 0.9999, 0.5263], ["Ga", 0.1664, 0.1664, 0.5266], ["Ga", 0.3343, 0.497, 0.5247], ["Ga", 0.5046, 0.8374, 0.5251], ["Ga", 0.4981, 0.3334, 0.5258], ["Ga", 0.6665, 0.6669, 0.5273], ["Ga", 0.8334, 0.9986, 0.5278], ["Ga", 0.6669, 0.165, 0.5259], ["Ga", 0.8351, 0.5032, 0.526], ["Ga", 0.9999, 0.8353, 0.5268], ["Ga", 0.9991, 0.3327, 0.5262], ["N", 0.0, 0.5, 0.5131], ["N", 0.1667, 0.8333, 0.5131], ["N", 0.0, 0.0, 0.5131], ["N", 0.1667, 0.3333, 0.5131], ["N", 0.3333, 0.6667, 0.5131], ["N", 0.3333, 0.1667, 0.5131], ["N", 0.5, 0.5, 0.5131], ["N", 0.6667, 0.8333, 0.5131], ["N", 0.5, 0.0, 0.5131], ["N", 0.6667, 0.3333, 0.5131], ["N", 0.8333, 0.6667, 0.5131], ["N", 0.8333, 0.1667, 0.5131], ["Ga", 0.0, 0.5, 0.4727], ["Ga", 0.1667, 0.8333, 0.4727], ["Ga", 0.0, 0.0, 0.4727], ["Ga", 0.1667, 0.3333, 0.4727], ["Ga", 0.3333, 0.6667, 0.4727], ["Ga", 0.3333, 0.1667, 0.4727], ["Ga", 0.5, 0.5, 0.4727], ["Ga", 0.6667, 0.8333, 0.4727], ["Ga", 0.5, 0.0, 0.4727], ["Ga", 0.6667, 0.3333, 0.4727], ["Ga", 0.8333, 0.6667, 0.4727], ["Ga", 0.8333, 0.1667, 0.4727], ["N", 0.1667, 0.6667, 0.4594], ["N", 0.3333, 1.0, 0.4594], ["N", 0.1667, 0.1667, 0.4594], ["N", 0.3333, 0.5, 0.4594], ["N", 0.5, 0.8333, 0.4594], ["N", 0.5, 0.3333, 0.4594], ["N", 0.6667, 0.6667, 0.4594], ["N", 0.8333, 1.0, 0.4594], ["N", 0.6667, 0.1667, 0.4594], ["N", 0.8333, 0.5, 0.4594], ["N", 0.0, 0.8333, 0.4594], ["N", 1.0, 0.3333, 0.4594], ["Ga", 0.1667, 0.6667, 0.419], ["Ga", 0.3333, 1.0, 0.419], ["Ga", 0.1667, 0.1667, 0.419], ["Ga", 0.3333, 0.5, 0.419], ["Ga", 0.5, 0.8333, 0.419], ["Ga", 0.5, 0.3333, 0.419], ["Ga", 0.6667, 0.6667, 0.419], ["Ga", 0.8333, 1.0, 0.419], ["Ga", 0.6667, 0.1667, 0.419], ["Ga", 0.8333, 0.5, 0.419], ["Ga", 0.0, 0.8333, 0.419], ["Ga", 1.0, 0.3333, 0.419], ["N", 0.0, 0.5, 0.4057], ["N", 0.1667, 0.8333, 0.4057], ["N", 0.0, 0.0, 0.4057], ["N", 0.1667, 0.3333, 0.4057], ["N", 0.3333, 0.6667, 0.4057], ["N", 0.3333, 0.1667, 0.4057], ["N", 0.5, 0.5, 0.4057], ["N", 0.6667, 0.8333, 0.4057], ["N", 0.5, 0.0, 0.4057], ["N", 0.6667, 0.3333, 0.4057], ["N", 0.8333, 0.6667, 0.4057], ["N", 0.8333, 0.1667, 0.4057], ["Ga", 0.0, 0.5, 0.3653], ["Ga", 0.1667, 0.8333, 0.3653], ["Ga", 0.0, 0.0, 0.3653], ["Ga", 0.1667, 0.3333, 0.3653], ["Ga", 0.3333, 0.6667, 0.3653], ["Ga", 0.3333, 0.1667, 0.3653], ["Ga", 0.5, 0.5, 0.3653], ["Ga", 0.6667, 0.8333, 0.3653], ["Ga", 0.5, 0.0, 0.3653], ["Ga", 0.6667, 0.3333, 0.3653], ["Ga", 0.8333, 0.6667, 0.3653], ["Ga", 0.8333, 0.1667, 0.3653], ["N", 0.1667, 0.6667, 0.352], ["N", 0.3333, 1.0, 0.352], ["N", 0.1667, 0.1667, 0.352], ["N", 0.3333, 0.5, 0.352], ["N", 0.5, 0.8333, 0.352], ["N", 0.5, 0.3333, 0.352], ["N", 0.6667, 0.6667, 0.352], ["N", 0.8333, 1.0, 0.352], ["N", 0.6667, 0.1667, 0.352], ["N", 0.8333, 0.5, 0.352], ["N", 0.0, 0.8333, 0.352], ["N", 1.0, 0.3333, 0.352], ["H", 0.3333, 1.0, 0.331], ["H", 0.1667, 0.1667, 0.331], ["H", 0.3333, 0.5, 0.331], ["H", 0.5, 0.8333, 0.331], ["H", 0.6667, 0.6667, 0.331], ["H", 0.6667, 0.1667, 0.331], ["H", 0.8333, 0.5, 0.331], ["H", 0.0, 0.8333, 0.331], ["H", 1.0, 0.3333, 0.331], ["Ga", 0.9961, 0.4935, 0.9989], ["Ga", 0.16, 0.8243, 0.9977], ["Ga", 0.0054, 0.0036, 0.9973], ["Ga", 0.1659, 0.3343, 0.9995], ["Ga", 0.3315, 0.6662, 0.0003], ["Ga", 0.336, 0.1622, 0.9979], ["Ga", 0.4987, 0.4938, 0.9989], ["Ga", 0.669, 0.8313, 0.9997], ["Ga", 0.5008, 0.999, 0.0092], ["Ga", 0.6636, 0.3291, 0.9991], ["Ga", 0.8311, 0.6652, 0.0086], ["Ga", 0.8316, 0.1582, 0.9999], ["N", 0.1615, 0.6617, 0.013], ["N", 0.3281, 0.9916, 0.0131], ["N", 0.171, 0.1673, 0.012], ["N", 0.3359, 0.5011, 0.013], ["N", 0.5019, 0.8312, 0.0137], ["N", 0.4984, 0.328, 0.0131], ["N", 0.6625, 0.6621, 0.0141], ["N", 0.8368, 0.9947, 0.0132], ["N", 0.6681, 0.1663, 0.0143], ["N", 0.8313, 0.4967, 0.0132], ["N", 0.0001, 0.8341, 0.0127], ["N", 0.9947, 0.3283, 0.0133], ["Ga", 0.1657, 0.666, 0.0533], ["Ga", 0.3303, 0.9994, 0.0543], ["Ga", 0.1674, 0.1672, 0.0528], ["Ga", 0.3335, 0.4995, 0.0533], ["Ga", 0.5001, 0.8307, 0.0548], ["Ga", 0.4994, 0.3325, 0.0532], ["Ga", 0.6637, 0.6657, 0.0547], ["Ga", 0.8346, 0.9995, 0.0533], ["Ga", 0.6695, 0.1691, 0.0548], ["Ga", 0.8336, 0.4975, 0.0544], ["Ga", 0.0025, 0.8364, 0.0541], ["Ga", 0.9999, 0.3329, 0.0534], ["N", 0.0, 0.5, 0.0669], ["N", 0.1667, 0.8333, 0.0669], ["N", 0.0, 0.0, 0.0669], ["N", 0.1667, 0.3333, 0.0669], ["N", 0.3333, 0.6667, 0.0669], ["N", 0.3333, 0.1667, 0.0669], ["N", 0.5, 0.5, 0.0669], ["N", 0.6667, 0.8333, 0.0669], ["N", 0.5, 0.0, 0.0669], ["N", 0.6667, 0.3333, 0.0669], ["N", 0.8333, 0.6667, 0.0669], ["N", 0.8333, 0.1667, 0.0669], ["Ga", 0.0, 0.5, 0.1074], ["Ga", 0.1667, 0.8333, 0.1074], ["Ga", 0.0, 0.0, 0.1074], ["Ga", 0.1667, 0.3333, 0.1074], ["Ga", 0.3333, 0.6667, 0.1074], ["Ga", 0.3333, 0.1667, 0.1074], ["Ga", 0.5, 0.5, 0.1074], ["Ga", 0.6667, 0.8333, 0.1074], ["Ga", 0.5, 0.0, 0.1074], ["Ga", 0.6667, 0.3333, 0.1074], ["Ga", 0.8333, 0.6667, 0.1074], ["Ga", 0.8333, 0.1667, 0.1074], ["N", 0.1667, 0.6667, 0.1206], ["N", 0.3333, 1.0, 0.1206], ["N", 0.1667, 0.1667, 0.1206], ["N", 0.3333, 0.5, 0.1206], ["N", 0.5, 0.8333, 0.1206], ["N", 0.5, 0.3333, 0.1206], ["N", 0.6667, 0.6667, 0.1206], ["N", 0.8333, 1.0, 0.1206], ["N", 0.6667, 0.1667, 0.1206], ["N", 0.8333, 0.5, 0.1206], ["N", 0.0, 0.8333, 0.1206], ["N", 1.0, 0.3333, 0.1206], ["Ga", 0.1667, 0.6667, 0.1611], ["Ga", 0.3333, 1.0, 0.1611], ["Ga", 0.1667, 0.1667, 0.1611], ["Ga", 0.3333, 0.5, 0.1611], ["Ga", 0.5, 0.8333, 0.1611], ["Ga", 0.5, 0.3333, 0.1611], ["Ga", 0.6667, 0.6667, 0.1611], ["Ga", 0.8333, 1.0, 0.1611], ["Ga", 0.6667, 0.1667, 0.1611], ["Ga", 0.8333, 0.5, 0.1611], ["Ga", 0.0, 0.8333, 0.1611], ["Ga", 1.0, 0.3333, 0.1611], ["N", 0.0, 0.5, 0.1743], ["N", 0.1667, 0.8333, 0.1743], ["N", 0.0, 0.0, 0.1743], ["N", 0.1667, 0.3333, 0.1743], ["N", 0.3333, 0.6667, 0.1743], ["N", 0.3333, 0.1667, 0.1743], ["N", 0.5, 0.5, 0.1743], ["N", 0.6667, 0.8333, 0.1743], ["N", 0.5, 0.0, 0.1743], ["N", 0.6667, 0.3333, 0.1743], ["N", 0.8333, 0.6667, 0.1743], ["N", 0.8333, 0.1667, 0.1743], ["Ga", 0.0, 0.5, 0.2148], ["Ga", 0.1667, 0.8333, 0.2148], ["Ga", 0.0, 0.0, 0.2148], ["Ga", 0.1667, 0.3333, 0.2148], ["Ga", 0.3333, 0.6667, 0.2148], ["Ga", 0.3333, 0.1667, 0.2148], ["Ga", 0.5, 0.5, 0.2148], ["Ga", 0.6667, 0.8333, 0.2148], ["Ga", 0.5, 0.0, 0.2148], ["Ga", 0.6667, 0.3333, 0.2148], ["Ga", 0.8333, 0.6667, 0.2148], ["Ga", 0.8333, 0.1667, 0.2148], ["N", 0.1667, 0.6667, 0.228], ["N", 0.3333, 1.0, 0.228], ["N", 0.1667, 0.1667, 0.228], ["N", 0.3333, 0.5, 0.228], ["N", 0.5, 0.8333, 0.228], ["N", 0.5, 0.3333, 0.228], ["N", 0.6667, 0.6667, 0.228], ["N", 0.8333, 1.0, 0.228], ["N", 0.6667, 0.1667, 0.228], ["N", 0.8333, 0.5, 0.228], ["N", 0.0, 0.8333, 0.228], ["N", 1.0, 0.3333, 0.228], ["H", 0.3333, 1.0, 0.2491], ["H", 0.1667, 0.1667, 0.2491], ["H", 0.3333, 0.5, 0.2491], ["H", 0.5, 0.8333, 0.2491], ["H", 0.6667, 0.6667, 0.2491], ["H", 0.6667, 0.1667, 0.2491], ["H", 0.8333, 0.5, 0.2491], ["H", 0.0, 0.8333, 0.2491], ["H", 1.0, 0.3333, 0.2491], ["O", 0.0254, 0.0158, 0.9592], ["La", 0.2709, 0.2818, 0.6431], ["La", 0.7311, 0.887, 0.8064], ["Mg", 0.1241, 0.2736, 0.929], ["La", 0.31, 0.9689, 0.6461], ["O", 0.8552, 0.7124, 0.6192], ["O", 0.1585, 0.3651, 0.9633], ["O", 0.4533, 0.159, 0.7927], ["Mg", 0.9525, 0.8963, 0.6436], ["O", 0.5799, 0.655, 0.823], ["O", 0.1862, 0.4013, 0.6147], ["La", 0.4545, 0.4599, 0.7171], ["Mg", 0.4668, 0.3134, 0.772], ["O", 0.256, 0.3393, 0.8529], ["Mg", 0.0211, 0.831, 0.7574], ["La", 0.9303, 0.6431, 0.9329], ["La", 0.6749, 0.0061, 0.648], ["O", 0.0839, 0.3185, 0.6681], ["O", 0.149, 0.9876, 0.7797], ["Mg", 0.6143, 0.1666, 0.808], ["O", 0.4998, 0.017, 0.7432], ["O", 0.5151, 0.4879, 0.9614], ["O", 0.2499, 0.9624, 0.9085], ["O", 0.6047, 0.0903, 0.9104], ["O", 0.7805, 0.3648, 0.8097], ["La", 0.6651, 0.619, 0.6533], ["O", 0.9285, 0.8458, 0.7227], ["O", 0.3291, 0.6911, 0.9628], ["O", 0.3737, 0.212, 0.738], ["O", 0.618, 0.4319, 0.8458], ["O", 0.1575, 0.0247, 0.8446], ["Mg", 0.232, 0.6249, 0.8881], ["O", 0.9101, 0.2699, 0.8476], ["La", 0.327, 0.5245, 0.823], ["O", 0.2212, 0.4736, 0.9113], ["O", 0.7176, 0.0841, 0.793], ["O", 0.8693, 0.6018, 0.6667], ["O", 0.7557, 0.4371, 0.9079], ["Mg", 0.1657, 0.5291, 0.9467], ["Mg", 0.7968, 0.4226, 0.6834], ["La", 0.9957, 0.1368, 0.8599], ["O", 0.7213, 0.9889, 0.7213], ["Mg", 0.8964, 0.273, 0.8072], ["La", 0.5487, 0.9261, 0.8744], ["La", 0.3801, 0.2134, 0.8363], ["O", 0.4727, 0.9496, 0.6796], ["O", 0.6602, 0.8064, 0.9626], ["O", 0.3524, 0.1606, 0.6173], ["Mg", 0.7774, 0.8613, 0.7067], ["O", 0.9386, 0.6303, 0.7489], ["O", 0.6736, 0.3223, 0.962], ["Mg", 0.1894, 0.0498, 0.9369], ["Mg", 0.7629, 0.6667, 0.7443], ["O", 0.4828, 0.4847, 0.6198], ["O", 0.7899, 0.8709, 0.6663], ["La", 0.0508, 0.7129, 0.7004], ["O", 0.4929, 0.9722, 0.6182], ["O", 0.0674, 0.6351, 0.9002], ["O", 0.2572, 0.2273, 0.9143], ["O", 0.6122, 0.4192, 0.6926], ["La", 0.9126, 0.2143, 0.7042], ["Mg", 0.0271, 0.9194, 0.8134], ["La", 0.3434, 0.6381, 0.6343], ["La", 0.5204, 0.1686, 0.7035], ["O", 0.948, 0.1718, 0.9083], ["O", 0.9806, 0.4635, 0.7027], ["O", 0.6064, 0.4931, 0.7593], ["O", 0.7271, 0.2232, 0.6782], ["O", 0.3862, 0.7823, 0.9075], ["O", 0.3229, 0.6849, 0.8521], ["Mg", 0.9958, 0.6529, 0.6347], ["La", 0.8279, 0.9546, 0.9315], ["O", 0.1447, 0.8235, 0.96], ["O", 0.2067, 0.6697, 0.6649], ["O", 0.1617, 0.7999, 0.6157], ["O", 0.7531, 0.93, 0.8527], ["O", 0.9838, 0.4896, 0.618], ["Mg", 0.6973, 0.0898, 0.7535], ["La", 0.1277, 0.2023, 0.7765], ["O", 0.3564, 0.135, 0.9611], ["O", 0.6157, 0.6883, 0.7186], ["O", 0.9861, 0.4957, 0.9604], ["O", 0.0914, 0.8963, 0.6691], ["La", 0.5119, 0.3294, 0.9302], ["O", 0.3356, 0.1636, 0.6775], ["La", 0.4813, 0.6471, 0.9328], ["O", 0.2092, 0.8971, 0.7302], ["La", 0.7391, 0.5571, 0.8052], ["O", 0.9671, 0.0662, 0.8105], ["O", 0.6001, 0.7862, 0.6202], ["O", 0.645, 0.806, 0.9018], ["La", 0.4586, 0.8177, 0.7179], ["O", 0.1076, 0.225, 0.7283], ["La", 0.8089, 0.2699, 0.9317], ["Mg", 0.0003, 0.3356, 0.6333], ["Mg", 0.1776, 0.5068, 0.6885], ["O", 0.8426, 0.7826, 0.7801], ["O", 0.8602, 0.2702, 0.7468], ["La", 0.7489, 0.3374, 0.8621], ["O", 0.9136, 0.8024, 0.9016], ["O", 0.3425, 0.3372, 0.7971], ["O", 0.8019, 0.1182, 0.9633], ["O", 0.3856, 0.5329, 0.6709], ["La", 0.1538, 0.0576, 0.7098], ["La", 0.6977, 0.6798, 0.8698], ["La", 0.1017, 0.835, 0.8737], ["O", 0.5535, 0.1292, 0.8471], ["La", 0.3786, 0.9235, 0.9395], ["O", 0.0916, 0.3887, 0.792], ["La", 0.0372, 0.4897, 0.7531], ["Mg", 0.336, 0.0311, 0.7613], ["O", 0.8342, 0.1725, 0.6187], ["Mg", 0.3151, 0.3891, 0.8902], ["O", 0.5101, 0.5054, 0.899], ["O", 0.9052, 0.7423, 0.8366], ["O", 0.0442, 0.054, 0.6196], ["O", 0.2614, 0.5929, 0.7254]]}, "structure_after_r2scan": {"lattice_angstrom": [[9.567, 5.524, 0.0], [-9.567, 5.524, 0.0], [0.0, 0.0, 48.372]], "sites_fractional": [["Ga", 0.9998, 0.4992, 0.5814], ["Ga", 0.1681, 0.8343, 0.5804], ["Ga", 0.009, 0.0131, 0.5831], ["Ga", 0.1711, 0.3439, 0.5792], ["Ga", 0.3345, 0.668, 0.569], ["Ga", 0.335, 0.1679, 0.5802], ["Ga", 0.5064, 0.5021, 0.5814], ["Ga", 0.6586, 0.828, 0.5837], ["Ga", 0.4969, 0.9994, 0.5812], ["Ga", 0.6687, 0.3366, 0.574], ["Ga", 0.8381, 0.6834, 0.5813], ["Ga", 0.8366, 0.1675, 0.5812], ["N", 0.1641, 0.6646, 0.5657], ["N", 0.3338, 0.0004, 0.5666], ["N", 0.1731, 0.1776, 0.5666], ["N", 0.3425, 0.5041, 0.5651], ["N", 0.502, 0.8377, 0.5657], ["N", 0.502, 0.3355, 0.566], ["N", 0.6677, 0.67, 0.5673], ["N", 0.8302, 0.9963, 0.5689], ["N", 0.6671, 0.1672, 0.5674], ["N", 0.8356, 0.5085, 0.5679], ["N", 0.0066, 0.8436, 0.567], ["N", 0.9995, 0.3351, 0.5664], ["Ga", 0.1633, 0.6666, 0.5253], ["Ga", 0.3333, 1.0, 0.5268], ["Ga", 0.1667, 0.167, 0.5269], ["Ga", 0.3345, 0.4972, 0.5251], ["Ga", 0.5043, 0.8372, 0.5255], ["Ga", 0.4985, 0.3334, 0.5259], ["Ga", 0.6669, 0.6676, 0.5273], ["Ga", 0.8333, 0.9986, 0.5281], ["Ga", 0.667, 0.1653, 0.5264], ["Ga", 0.8351, 0.5033, 0.5266], ["Ga", 0.0009, 0.8358, 0.5271], ["Ga", 0.9996, 0.3332, 0.5266], ["N", 0.0, 0.5, 0.5131], ["N", 0.1667, 0.8333, 0.5131], ["N", 0.0, 0.0, 0.5131], ["N", 0.1667, 0.3333, 0.5131], ["N", 0.3333, 0.6667, 0.5131], ["N", 0.3333, 0.1667, 0.5131], ["N", 0.5, 0.5, 0.5131], ["N", 0.6667, 0.8333, 0.5131], ["N", 0.5, 0.0, 0.5131], ["N", 0.6667, 0.3333, 0.5131], ["N", 0.8333, 0.6667, 0.5131], ["N", 0.8333, 0.1667, 0.5131], ["Ga", 0.0, 0.5, 0.4727], ["Ga", 0.1667, 0.8333, 0.4727], ["Ga", 0.0, 0.0, 0.4727], ["Ga", 0.1667, 0.3333, 0.4727], ["Ga", 0.3333, 0.6667, 0.4727], ["Ga", 0.3333, 0.1667, 0.4727], ["Ga", 0.5, 0.5, 0.4727], ["Ga", 0.6667, 0.8333, 0.4727], ["Ga", 0.5, 0.0, 0.4727], ["Ga", 0.6667, 0.3333, 0.4727], ["Ga", 0.8333, 0.6667, 0.4727], ["Ga", 0.8333, 0.1667, 0.4727], ["N", 0.1667, 0.6667, 0.4594], ["N", 0.3333, 1.0, 0.4594], ["N", 0.1667, 0.1667, 0.4594], ["N", 0.3333, 0.5, 0.4594], ["N", 0.5, 0.8333, 0.4594], ["N", 0.5, 0.3333, 0.4594], ["N", 0.6667, 0.6667, 0.4594], ["N", 0.8333, 1.0, 0.4594], ["N", 0.6667, 0.1667, 0.4594], ["N", 0.8333, 0.5, 0.4594], ["N", 0.0, 0.8333, 0.4594], ["N", 1.0, 0.3333, 0.4594], ["Ga", 0.1667, 0.6667, 0.419], ["Ga", 0.3333, 1.0, 0.419], ["Ga", 0.1667, 0.1667, 0.419], ["Ga", 0.3333, 0.5, 0.419], ["Ga", 0.5, 0.8333, 0.419], ["Ga", 0.5, 0.3333, 0.419], ["Ga", 0.6667, 0.6667, 0.419], ["Ga", 0.8333, 1.0, 0.419], ["Ga", 0.6667, 0.1667, 0.419], ["Ga", 0.8333, 0.5, 0.419], ["Ga", 0.0, 0.8333, 0.419], ["Ga", 1.0, 0.3333, 0.419], ["N", 0.0, 0.5, 0.4057], ["N", 0.1667, 0.8333, 0.4057], ["N", 0.0, 0.0, 0.4057], ["N", 0.1667, 0.3333, 0.4057], ["N", 0.3333, 0.6667, 0.4057], ["N", 0.3333, 0.1667, 0.4057], ["N", 0.5, 0.5, 0.4057], ["N", 0.6667, 0.8333, 0.4057], ["N", 0.5, 0.0, 0.4057], ["N", 0.6667, 0.3333, 0.4057], ["N", 0.8333, 0.6667, 0.4057], ["N", 0.8333, 0.1667, 0.4057], ["Ga", 0.0, 0.5, 0.3653], ["Ga", 0.1667, 0.8333, 0.3653], ["Ga", 0.0, 0.0, 0.3653], ["Ga", 0.1667, 0.3333, 0.3653], ["Ga", 0.3333, 0.6667, 0.3653], ["Ga", 0.3333, 0.1667, 0.3653], ["Ga", 0.5, 0.5, 0.3653], ["Ga", 0.6667, 0.8333, 0.3653], ["Ga", 0.5, 0.0, 0.3653], ["Ga", 0.6667, 0.3333, 0.3653], ["Ga", 0.8333, 0.6667, 0.3653], ["Ga", 0.8333, 0.1667, 0.3653], ["N", 0.1667, 0.6667, 0.352], ["N", 0.3333, 1.0, 0.352], ["N", 0.1667, 0.1667, 0.352], ["N", 0.3333, 0.5, 0.352], ["N", 0.5, 0.8333, 0.352], ["N", 0.5, 0.3333, 0.352], ["N", 0.6667, 0.6667, 0.352], ["N", 0.8333, 1.0, 0.352], ["N", 0.6667, 0.1667, 0.352], ["N", 0.8333, 0.5, 0.352], ["N", 0.0, 0.8333, 0.352], ["N", 1.0, 0.3333, 0.352], ["H", 0.3333, 1.0, 0.331], ["H", 0.1667, 0.1667, 0.331], ["H", 0.3333, 0.5, 0.331], ["H", 0.5, 0.8333, 0.331], ["H", 0.6667, 0.6667, 0.331], ["H", 0.6667, 0.1667, 0.331], ["H", 0.8333, 0.5, 0.331], ["H", 0.0, 0.8333, 0.331], ["H", 1.0, 0.3333, 0.331], ["Ga", 0.996, 0.4943, 0.9982], ["Ga", 0.1601, 0.8228, 0.9979], ["Ga", 0.006, 0.0039, 0.9974], ["Ga", 0.1662, 0.3353, 0.9994], ["Ga", 0.3334, 0.6674, 0.0006], ["Ga", 0.3361, 0.164, 0.9977], ["Ga", 0.4984, 0.495, 0.9986], ["Ga", 0.6714, 0.8324, 0.9994], ["Ga", 0.5022, 0.9999, 0.0085], ["Ga", 0.6632, 0.3299, 0.9994], ["Ga", 0.8313, 0.6659, 0.0078], ["Ga", 0.8318, 0.1588, 0.9997], ["N", 0.1621, 0.6606, 0.0134], ["N", 0.3291, 0.9926, 0.0129], ["N", 0.1714, 0.1686, 0.0121], ["N", 0.336, 0.5015, 0.0132], ["N", 0.5043, 0.8328, 0.0139], ["N", 0.4983, 0.3294, 0.0132], ["N", 0.663, 0.6625, 0.0141], ["N", 0.8379, 0.9959, 0.0134], ["N", 0.6687, 0.1672, 0.0144], ["N", 0.8321, 0.4977, 0.0132], ["N", 0.0006, 0.8344, 0.013], ["N", 0.9949, 0.3294, 0.0132], ["Ga", 0.1655, 0.6655, 0.0531], ["Ga", 0.3305, 0.9995, 0.0538], ["Ga", 0.1674, 0.1676, 0.0525], ["Ga", 0.3335, 0.4995, 0.0531], ["Ga", 0.5005, 0.8311, 0.0544], ["Ga", 0.4992, 0.3328, 0.053], ["Ga", 0.6639, 0.6657, 0.0543], ["Ga", 0.8347, 0.9997, 0.0531], ["Ga", 0.6695, 0.169, 0.0546], ["Ga", 0.8338, 0.4979, 0.054], ["Ga", 0.0021, 0.8362, 0.0538], ["Ga", 0.9998, 0.3331, 0.0531], ["N", 0.0, 0.5, 0.0669], ["N", 0.1667, 0.8333, 0.0669], ["N", 0.0, 0.0, 0.0669], ["N", 0.1667, 0.3333, 0.0669], ["N", 0.3333, 0.6667, 0.0669], ["N", 0.3333, 0.1667, 0.0669], ["N", 0.5, 0.5, 0.0669], ["N", 0.6667, 0.8333, 0.0669], ["N", 0.5, 0.0, 0.0669], ["N", 0.6667, 0.3333, 0.0669], ["N", 0.8333, 0.6667, 0.0669], ["N", 0.8333, 0.1667, 0.0669], ["Ga", 0.0, 0.5, 0.1074], ["Ga", 0.1667, 0.8333, 0.1074], ["Ga", 0.0, 0.0, 0.1074], ["Ga", 0.1667, 0.3333, 0.1074], ["Ga", 0.3333, 0.6667, 0.1074], ["Ga", 0.3333, 0.1667, 0.1074], ["Ga", 0.5, 0.5, 0.1074], ["Ga", 0.6667, 0.8333, 0.1074], ["Ga", 0.5, 0.0, 0.1074], ["Ga", 0.6667, 0.3333, 0.1074], ["Ga", 0.8333, 0.6667, 0.1074], ["Ga", 0.8333, 0.1667, 0.1074], ["N", 0.1667, 0.6667, 0.1206], ["N", 0.3333, 1.0, 0.1206], ["N", 0.1667, 0.1667, 0.1206], ["N", 0.3333, 0.5, 0.1206], ["N", 0.5, 0.8333, 0.1206], ["N", 0.5, 0.3333, 0.1206], ["N", 0.6667, 0.6667, 0.1206], ["N", 0.8333, 1.0, 0.1206], ["N", 0.6667, 0.1667, 0.1206], ["N", 0.8333, 0.5, 0.1206], ["N", 0.0, 0.8333, 0.1206], ["N", 1.0, 0.3333, 0.1206], ["Ga", 0.1667, 0.6667, 0.1611], ["Ga", 0.3333, 1.0, 0.1611], ["Ga", 0.1667, 0.1667, 0.1611], ["Ga", 0.3333, 0.5, 0.1611], ["Ga", 0.5, 0.8333, 0.1611], ["Ga", 0.5, 0.3333, 0.1611], ["Ga", 0.6667, 0.6667, 0.1611], ["Ga", 0.8333, 1.0, 0.1611], ["Ga", 0.6667, 0.1667, 0.1611], ["Ga", 0.8333, 0.5, 0.1611], ["Ga", 0.0, 0.8333, 0.1611], ["Ga", 1.0, 0.3333, 0.1611], ["N", 0.0, 0.5, 0.1743], ["N", 0.1667, 0.8333, 0.1743], ["N", 0.0, 0.0, 0.1743], ["N", 0.1667, 0.3333, 0.1743], ["N", 0.3333, 0.6667, 0.1743], ["N", 0.3333, 0.1667, 0.1743], ["N", 0.5, 0.5, 0.1743], ["N", 0.6667, 0.8333, 0.1743], ["N", 0.5, 0.0, 0.1743], ["N", 0.6667, 0.3333, 0.1743], ["N", 0.8333, 0.6667, 0.1743], ["N", 0.8333, 0.1667, 0.1743], ["Ga", 0.0, 0.5, 0.2148], ["Ga", 0.1667, 0.8333, 0.2148], ["Ga", 0.0, 0.0, 0.2148], ["Ga", 0.1667, 0.3333, 0.2148], ["Ga", 0.3333, 0.6667, 0.2148], ["Ga", 0.3333, 0.1667, 0.2148], ["Ga", 0.5, 0.5, 0.2148], ["Ga", 0.6667, 0.8333, 0.2148], ["Ga", 0.5, 0.0, 0.2148], ["Ga", 0.6667, 0.3333, 0.2148], ["Ga", 0.8333, 0.6667, 0.2148], ["Ga", 0.8333, 0.1667, 0.2148], ["N", 0.1667, 0.6667, 0.228], ["N", 0.3333, 1.0, 0.228], ["N", 0.1667, 0.1667, 0.228], ["N", 0.3333, 0.5, 0.228], ["N", 0.5, 0.8333, 0.228], ["N", 0.5, 0.3333, 0.228], ["N", 0.6667, 0.6667, 0.228], ["N", 0.8333, 1.0, 0.228], ["N", 0.6667, 0.1667, 0.228], ["N", 0.8333, 0.5, 0.228], ["N", 0.0, 0.8333, 0.228], ["N", 1.0, 0.3333, 0.228], ["H", 0.3333, 1.0, 0.2491], ["H", 0.1667, 0.1667, 0.2491], ["H", 0.3333, 0.5, 0.2491], ["H", 0.5, 0.8333, 0.2491], ["H", 0.6667, 0.6667, 0.2491], ["H", 0.6667, 0.1667, 0.2491], ["H", 0.8333, 0.5, 0.2491], ["H", 0.0, 0.8333, 0.2491], ["H", 1.0, 0.3333, 0.2491], ["O", 0.0271, 0.0147, 0.9597], ["La", 0.2974, 0.3117, 0.6438], ["La", 0.7375, 0.9163, 0.8067], ["Mg", 0.1296, 0.291, 0.9278], ["La", 0.3166, 0.99, 0.6473], ["O", 0.8569, 0.7226, 0.6186], ["O", 0.16, 0.3695, 0.9634], ["O", 0.4713, 0.1865, 0.7917], ["Mg", 0.9566, 0.9109, 0.6444], ["O", 0.587, 0.6829, 0.8225], ["O", 0.1934, 0.4127, 0.6148], ["La", 0.4619, 0.4889, 0.7174], ["Mg", 0.4817, 0.34, 0.771], ["O", 0.2669, 0.3653, 0.8519], ["Mg", 0.0297, 0.8635, 0.7579], ["La", 0.9446, 0.6574, 0.9299], ["La", 0.6789, 0.0245, 0.6482], ["O", 0.0988, 0.3431, 0.6696], ["O", 0.1602, 0.0153, 0.7815], ["Mg", 0.6382, 0.2037, 0.8064], ["O", 0.4837, 0.0083, 0.7438], ["O", 0.5106, 0.4919, 0.9613], ["O", 0.2354, 0.9611, 0.9097], ["O", 0.5918, 0.0993, 0.9119], ["O", 0.8146, 0.3984, 0.8037], ["La", 0.6654, 0.6325, 0.6537], ["O", 0.9333, 0.8672, 0.7225], ["O", 0.3348, 0.6971, 0.9635], ["O", 0.375, 0.235, 0.7386], ["O", 0.6389, 0.4625, 0.8437], ["O", 0.1678, 0.0526, 0.8451], ["Mg", 0.2333, 0.6375, 0.8866], ["O", 0.926, 0.2986, 0.8497], ["La", 0.3338, 0.5485, 0.8213], ["O", 0.2266, 0.489, 0.9112], ["O", 0.7372, 0.1172, 0.7902], ["O", 0.8847, 0.6255, 0.6674], ["O", 0.7572, 0.442, 0.9089], ["Mg", 0.1707, 0.5371, 0.9476], ["Mg", 0.8085, 0.4454, 0.6838], ["La", 0.0083, 0.1578, 0.8611], ["O", 0.7221, 0.0104, 0.7189], ["Mg", 0.9169, 0.2786, 0.81], ["La", 0.5514, 0.9454, 0.8743], ["La", 0.3934, 0.2394, 0.8343], ["O", 0.4871, 0.9862, 0.6786], ["O", 0.6725, 0.8075, 0.9626], ["O", 0.357, 0.1726, 0.6171], ["Mg", 0.7873, 0.8875, 0.7056], ["O", 0.9366, 0.6578, 0.7527], ["O", 0.6676, 0.3209, 0.9626], ["Mg", 0.1916, 0.0677, 0.9358], ["Mg", 0.7693, 0.6999, 0.7441], ["O", 0.5049, 0.4859, 0.6187], ["O", 0.7943, 0.893, 0.6654], ["La", 0.0546, 0.7364, 0.7021], ["O", 0.4911, 0.9743, 0.6184], ["O", 0.0589, 0.6386, 0.894], ["O", 0.2594, 0.2406, 0.9129], ["O", 0.6257, 0.4404, 0.6917], ["La", 0.91, 0.2361, 0.7034], ["Mg", 0.0338, 0.9518, 0.8136], ["La", 0.3451, 0.6631, 0.6361], ["La", 0.5437, 0.1989, 0.7046], ["O", 0.95, 0.1827, 0.9094], ["O", 0.9963, 0.4903, 0.7068], ["O", 0.6215, 0.5235, 0.7602], ["O", 0.748, 0.2516, 0.6736], ["O", 0.3834, 0.7928, 0.9074], ["O", 0.3338, 0.7091, 0.8515], ["Mg", 0.9901, 0.6624, 0.6334], ["La", 0.8348, 0.961, 0.9308], ["O", 0.1407, 0.8122, 0.9608], ["O", 0.2459, 0.7026, 0.6726], ["O", 0.1696, 0.8025, 0.6172], ["O", 0.7609, 0.9564, 0.8533], ["O", 0.991, 0.5006, 0.6189], ["Mg", 0.6815, 0.0969, 0.7516], ["La", 0.1441, 0.2305, 0.7757], ["O", 0.3537, 0.1414, 0.9608], ["O", 0.6294, 0.7141, 0.7174], ["O", 0.9858, 0.4971, 0.9598], ["O", 0.1001, 0.9201, 0.67], ["La", 0.5174, 0.3397, 0.9297], ["O", 0.3495, 0.1878, 0.6777], ["La", 0.4865, 0.6605, 0.9321], ["O", 0.2042, 0.9214, 0.7313], ["La", 0.7526, 0.5909, 0.8033], ["O", 0.9764, 0.1044, 0.8118], ["O", 0.5971, 0.7898, 0.62], ["O", 0.6457, 0.8246, 0.9018], ["La", 0.4599, 0.8277, 0.7149], ["O", 0.0754, 0.2184, 0.7304], ["La", 0.8037, 0.2717, 0.9318], ["Mg", 0.0087, 0.3464, 0.6343], ["Mg", 0.1857, 0.5214, 0.6926], ["O", 0.8521, 0.8217, 0.7808], ["O", 0.7694, 0.2841, 0.7359], ["La", 0.7722, 0.3756, 0.8618], ["O", 0.9117, 0.8136, 0.9007], ["O", 0.3616, 0.3674, 0.797], ["O", 0.7977, 0.1177, 0.9636], ["O", 0.414, 0.5547, 0.6675], ["La", 0.1625, 0.085, 0.7092], ["La", 0.7019, 0.7023, 0.8685], ["La", 0.1035, 0.8521, 0.8711], ["O", 0.58, 0.1653, 0.8463], ["La", 0.3759, 0.9323, 0.9392], ["O", 0.0912, 0.4042, 0.7896], ["La", 0.9536, 0.4672, 0.7586], ["Mg", 0.3408, 0.0501, 0.7614], ["O", 0.8434, 0.1842, 0.6185], ["Mg", 0.3242, 0.4075, 0.8894], ["O", 0.5183, 0.5188, 0.8992], ["O", 0.9135, 0.7739, 0.8366], ["O", 0.0472, 0.0606, 0.6189], ["O", 0.3168, 0.5892, 0.724]]}, "definitions": "The barrier for holes is the channel's valence edge less the insulator's, and that for electrons is the insulator's conduction edge less the channel's. By our own rule, the glass's valence edge passes over one filled level for every 20 anions, which in oxides usually puts it 0.2 to 0.7 eV under the highest, and with nitrogen can put it further. Its conduction edge passes over up to as many empty levels that are spread over fewer than ten atoms.", "run_times": ["r²SCAN and HSE06 on the channel's crystal (4 atoms): 11 s on 16 vCPUs (Intel Xeon).", "melt, quench and vibrations of the glass with PET-MAD, 6 runs (99 atoms): 1,630 to 2,164 s each on 4 vCPUs (AMD EPYC).", "r²SCAN relaxation of the glass in the DFT code, 6 runs (99 atoms): 138 to 864 s each on 16 vCPUs (AMD EPYC, Intel Xeon).", "levels of the glass in the DFT code, once with HSE06 and twice with dielectric-dependent PBE0, 6 runs (99 atoms): 284 to 482 s each on 16 vCPUs (AMD EPYC, Intel Xeon).", "melt and quench of the insulator on the channel with PET-MAD, 10 runs (285 atoms): 633 to 2,396 s each on 16 vCPUs (AMD EPYC, Intel Xeon).", "r²SCAN relaxation of the stack in the DFT code, 10 runs (375 atoms): 370 to 866 s each on 16 vCPUs (AMD EPYC, Intel Xeon)."]}